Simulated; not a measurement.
{"formula": "MgSnP2", "space_group": "I-42d", "property": "point defect", "of": {"defect": "interstitial H"}, "method": {"name": "DD-RSH-CAM supercell at one k-point, with the atoms held where r²SCAN left them after a search in PBEsol, and corrected for its size", "program": "VASP 6.6.1, with our DFT code for the band gap and the permittivities, and pydefect 0.10.1 for the correction", "known_error": "Hydrogen's levels were 0.13 eV from measured ones on average in eight semiconductors."}, "notes": ["Charges from +1 to −3 were calculated, in a supercell of 48 atoms whose images lie 11.0 Å apart. There, at one mean-value k-point, away from Γ, VASP relaxed 18 defect structures with PBEsol, and then, with r²SCAN, the best at each charge that the defect held. A relaxation stops, often at its first step in the second functional, once it is predicted to gain under 4 meV more in the first or 8 meV in the second, and that gain is counted. One that runs out of steps may have up to 50 meV left. The size correction (after Kumagai and Oba) uses a static permittivity of 10.4 to 11.1 by axis.", "VASP then ran DD-RSH-CAM on four of the defect's structures and on the perfect cell, with the atoms held. Those are the states that were stable in r²SCAN or might become so, and the hybrid hasn't tested any other charge. The valence-band top is the perfect cell's highest level, moved by r²SCAN's step from its k-point to the true top, and the gap of 2.2 eV is DD-RSH-CAM's by our DFT code. These values leave out spin–orbit coupling, which hardly changes the ground state's gap. DD-RSH-CAM's share of exact exchange falls from 100% at short range to 12% at long range, which is the inverse of the crystal's electronic permittivity, and is half way between at 0.4 Å.", "Only its likeliest places were calculated, so a lower one may have been missed. Only the nearest neighbours are listed, so longer bonds may be left out.", "The remaining notes are on the crystal's structure and ground state.", "The gap in r²SCAN is typically 20 to 30% too narrow, by our tests."], "structure": {"cell": {"a": 5.901, "c": 11.496}, "sites": [["Mg", "4a", 0, 0, 0], ["Sn", "4b", 0, 0, 0.5], ["P", "8d", 0.2537, 0.25, 0.125]], "relaxed_in": "r²SCAN", "starting_structure": "a calculated one from the Materials Project"}, "values": {"host_band_gap_eV": 2.25, "stable_charges": [1, -1], "transition_levels": [{"charges": "+1/-1", "above_valence_band_eV": 1.67, "below_conduction_band_eV": 0.58}]}, "ground_state": {"method": "r²SCAN", "program": "our DFT code", "energy_above_hull_meV_per_atom": 0, "magnetic_order": "none"}, "notes_on_the_results": {"notes": ["As the Fermi level rises through the gap, the defect's charge goes from +1 to −1. (+1/−1) lies 1.67 eV above the valence-band top and 0.58 eV below the conduction-band bottom. It takes more than one electron at once (negative U), and there the charge 0 lies 0.33 eV higher.", "Counting from the valence-band top, the study from r²SCAN's energies, in HSE06's gap of 2.1 eV, has (+1/−1) at 1.49 eV. That puts (+1/−1) 0.61 eV below HSE06's conduction-band bottom.", "At a charge of +1, it has 1 P at 1.43 Å. At a charge of −1, it has 1 Sn at 1.98 Å and 2 Mg at 2.25 to 2.29 Å."]}, "run_times": {"this_property": ["Our DFT code, r²SCAN DFPT permittivity and Born charges with their ground state (8 atoms, 75 k-points, 7×7×7 k-mesh for the density and further k-points of its own for the field's response): 2.2 min on 4 vCPUs (Intel Xeon Platinum 8124M).", "Our DFT code, RPA@r²SCAN dielectric matrix at one q-point with its ground state (8 atoms, 4 k-points, 835 empty bands, 150 eV screening cutoff): 11 s on 16 vCPUs (AMD EPYC).", "Our DFT code, DD-RSH-CAM single point (8 atoms, 75 k-points): 30 s on 16 vCPUs (AMD EPYC).", "Our DFT code, DD-RSH-CAM's screened stand-in single point with band energies (8 atoms, 75 k-points, bands at 3 k-points): 63 s on 16 vCPUs (Intel Xeon).", "Our DFT code, r²SCAN single point (8 atoms, 75 k-points): 9 s on 4 vCPUs (Intel Xeon Platinum 8488C).", "Our DFT code, HSE06 single point with band energies (8 atoms, 75 k-points, bands at 3 k-points): 26 s on 16 vCPUs (AMD EPYC).", "Our DFT code, r²SCAN single point with band energies (8 atoms, 5×5×5 k-mesh, bands at 4 k-points): 4 s on 4 vCPUs (AMD EPYC 9R45).", "Our DFT code, r²SCAN DFPT Γ-point phonons, permittivity and Born charges with their ground state (8 atoms, 75 k-points, 7×7×7 k-mesh for the density and further k-points of its own for the field's response): 73 s on 4 vCPUs (Intel Xeon 6975P-C).", "pydefect, finite-size charge corrections, 30 runs: 2 to 4 s each on 4 vCPUs, summing to 68 s.", "Its runs, timed or not, include those on the perfect crystal, and the semilocal search for the defect's structures."]}}